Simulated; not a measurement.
{"material": "amorphous SiO₂/largely crystalline HfO₂ with an oxide layer of 75% U and 25% Yb", "family": "dipole layers between amorphous silica and largely crystalline hafnia", "design": {"dopant": "U", "codopant": "Yb", "share": 25}, "added_cations_1e14_per_cm2": {"U": 5.44, "Yb": 1.81}, "method": "Learned potentials made this structure. NEP89 quenched the two films, and PET-MAD relaxed them, and then, with every mass set to 25 u, melted the middle of the stack at 5000 K, held it at 3200 K for 4.5 ps, cooled it to 1400 K in 9 ps and then to 100 K, and relaxed it. r²SCAN in VASP at 420 eV (PAW, Γ point, dipole correction) then relaxed it for up to 12 steps, towards 0.12 eV/Å. Atoms tagged 0 stayed where the potentials put them, and those tagged 2 moved as one body. A threshold shift is the vacuum step of a blank, which is the same stack with a layer of HfO₂, less this stack's. The learned potential is poor for open 4f shells, so it melted Lu in place of Yb, and only the DFT relaxation tells the two apart. There Yb is trivalent, with its 4f electrons held in the core, so their levels are left out of the gap. Our DFT code has no PAW file of Eu, Gd or Yb with 4f in the core, so VASP calculated these cells. The undoped ones are our DFT code's.", "check_against_measurements": "This method missed its check: for six elements, differences between mean shifts were 0.32 V off, where 0.25 was allowed and predicting no change gives 0.44. That supports a large change's direction, and not its size. The other quantities are unchecked. No measured shift was compared for U. No measured shift was compared for Yb.", "limits": "There is no silicon channel, gate metal or fixed charge, and the layer was put at the interface by hand. The potentials have no explicit long-range electrostatics. PET-MAD's energies favour large dipoles more than r²SCAN's do, so it probably exaggerates differences between layers. The slab's free faces can set its gap. The melt's height is fixed by an assumed volume for each oxide, which the added thickness mostly repeats.", "note": "This is one small glass. Its step scatters from glass to glass by 0.6 to 1.2 V, depending on the layer, so only the mean of many is a prediction. A state's shares are of its weight inside VASP's PAW spheres, and another division would give other shares.", "zero_of_the_shifts": "The blank only adds HfO₂ to HfO₂, which should shift nothing, yet its vacuum step lies 0.26 ± 0.05 V from that of the stack with no layer, for an unknown cause. So the zero of these shifts is unsure by about that much, and those from the blank were mostly more negative than the measured ones. This layer's mean shift is negative from the blank and positive from the stack with no layer, so the calculation doesn't show which way it moves a threshold.", "threshold_shift_of_all_cells_V": {"mean": -0.079, "standard_error": 0.065, "cells": 127, "mean_from_the_stack_with_no_layer": 0.186}, "r2SCAN": {"vacuum_step_hafnia_less_silica_eV": -1.267, "slab_gap_eV": 1.309, "highest_filled_state_shares": {"O": 0.95, "Si": 0.0, "Hf": 0.05, "U": 0.0, "Yb": 0.0}, "lowest_empty_state_shares": {"O": 0.06, "Si": 0.0, "Hf": 0.01, "U": 0.93, "Yb": 0.0}, "threshold_shift_V": -0.558, "largest_force_left_eV_per_angstrom": 0.103, "dopants": {"U": {"effective_coordination_number": 5.3, "oxygen_bond_angstrom": 2.077, "share_of_its_oxygens_on_Si": 0.03, "share_of_its_oxygens_on_Hf": 0.74}, "Yb": {"effective_coordination_number": 4.97, "oxygen_bond_angstrom": 2.213, "share_of_its_oxygens_on_Si": 0.55, "share_of_its_oxygens_on_Hf": 0.09}}, "Si_O_Si_bridges": 46, "oxygens_on_one_Si": 4, "O_O_bonds": 0}, "structure_from_the_learned_potentials": {"cell_angstrom": [10.5, 10.5, 30.0], "elements": "O Si O O O O O O Si Si O O O Si O O O Si O O Si O O O Si Si O Si Si Si Si O O O O O O Si Si O Si O Si O O O O O Si Si O O O Si O O O Si O O Si O Si O O Si Si O O O O O Hf O O O Hf O O O O O O O O O Hf O Hf O O O O O O O Hf O O O O O Hf O Hf O O O Hf O Hf Hf Hf O O O Hf O Hf Hf O O O Hf Hf O Hf O Hf O O Hf O O O Hf O Hf Hf Hf O Hf O O O O O O U O U O O O O O O O U O O O O O Yb O U O O O U U Yb", "tags": "11000011000111110101000110110001100010001001010111000100100101010110100021211122221122221212212211122111121222221212111121122122212211111212211111111111111111111111111111111", "positions_angstrom": [[0.119, 4.099, 11.909], [0.721, 1.227, 9.18], [7.84, 9.416, 5.588], [8.157, 5.403, 7.377], [1.144, 0.239, 5.834], [3.814, 4.537, 5.575], [6.838, 8.777, 10.157], [6.571, 0.902, 9.698], [5.002, 1.686, 6.11], [2.759, 5.348, 6.538], [5.724, 2.92, 5.364], [5.779, 2.834, 12.677], [4.463, 9.768, 9.934], [4.127, 9.186, 11.428], [8.127, 4.869, 12.316], [6.228, 6.854, 12.033], [7.448, 3.324, 8.885], [9.436, 5.092, 11.405], [1.737, 1.59, 7.957], [1.28, 0.797, 17.544], [8.158, 5.497, 5.749], [0.932, 2.723, 5.636], [3.029, 6.828, 5.956], [9.218, 5.016, 9.781], [9.792, 8.218, 11.636], [9.995, 9.21, 8.64], [9.856, 8.557, 10.081], [10.398, 2.481, 11.746], [6.322, 9.556, 6.154], [4.019, 7.942, 6.572], [8.679, 4.283, 8.427], [5.358, 5.849, 9.877], [0.282, 9.075, 12.519], [1.177, 5.092, 6.436], [6.14, 9.698, 7.772], [0.122, 8.522, 5.592], [3.883, 5.891, 21.262], [4.744, 5.787, 8.434], [5.435, 4.437, 5.819], [9.903, 0.354, 8.69], [4.846, 6.245, 11.362], [5.652, 0.36, 5.493], [0.051, 3.935, 6.214], [4.263, 4.84, 11.905], [9.838, 3.474, 7.609], [5.159, 3.124, 10.036], [8.956, 8.503, 7.628], [1.768, 0.483, 10.183], [2.349, 1.001, 11.612], [6.164, 2.344, 9.047], [4.578, 7.365, 8.008], [5.369, 8.294, 5.74], [9.338, 4.465, 5.26], [6.725, 8.405, 11.745], [8.583, 6.984, 5.349], [2.973, 9.179, 6.481], [0.07, 2.369, 10.105], [1.333, 9.26, 6.438], [5.412, 1.902, 7.655], [3.409, 2.216, 11.62], [9.041, 8.372, 6.006], [6.725, 8.126, 14.247], [1.845, 1.586, 6.337], [10.499, 10.06, 15.463], [5.596, 4.886, 7.381], [4.689, 3.234, 11.608], [5.995, 9.922, 9.355], [3.397, 1.702, 5.927], [3.02, 10.102, 12.182], [3.217, 5.222, 8.12], [0.969, 8.95, 7.995], [6.674, 5.241, 5.12], [6.523, 7.773, 24.454], [1.214, 7.65, 16.57], [10.479, 6.035, 24.827], [7.089, 5.392, 17.889], [9.792, 0.895, 16.943], [6.989, 3.942, 20.632], [2.421, 9.531, 24.874], [5.226, 9.522, 24.823], [2.74, 4.276, 23.05], [0.02, 4.286, 22.864], [8.155, 7.546, 18.931], [4.282, 2.496, 21.209], [2.422, 6.025, 24.868], [7.996, 0.776, 23.063], [6.522, 0.774, 24.45], [7.668, 9.527, 24.88], [8.033, 5.618, 19.841], [0.026, 0.778, 22.867], [8.662, 2.166, 15.701], [10.472, 2.538, 24.818], [2.745, 0.776, 23.059], [9.668, 5.646, 16.821], [5.276, 7.768, 22.865], [7.998, 7.781, 23.069], [6.238, 7.277, 17.944], [10.401, 2.881, 17.204], [9.374, 6.338, 21.152], [5.269, 4.272, 22.857], [2.416, 2.53, 24.869], [6.915, 0.743, 20.18], [4.978, 0.697, 20.663], [4.172, 0.878, 18.845], [0.284, 1.053, 20.693], [0.028, 7.792, 22.874], [2.93, 8.947, 17.998], [7.992, 4.282, 23.057], [3.86, 6.025, 23.341], [7.663, 2.527, 24.869], [9.11, 6.031, 23.353], [1.272, 4.279, 24.447], [5.259, 2.703, 17.213], [5.275, 0.769, 22.862], [9.801, 7.558, 14.775], [5.225, 6.018, 24.819], [4.51, 7.64, 20.466], [8.325, 4.688, 14.84], [2.276, 6.824, 18.151], [1.693, 2.987, 18.022], [5.221, 2.526, 24.816], [4.083, 9.51, 21.214], [1.196, 9.715, 20.778], [1.278, 7.781, 24.457], [1.272, 0.78, 24.452], [6.046, 8.848, 19.344], [3.861, 9.526, 23.346], [7.668, 6.024, 24.878], [9.105, 2.531, 23.344], [9.35, 2.347, 21.287], [10.478, 9.539, 24.838], [3.856, 2.526, 23.339], [6.259, 3.67, 15.88], [9.123, 9.395, 21.037], [7.179, 2.445, 17.946], [8.024, 9.663, 19.254], [8.064, 10.108, 17.21], [6.518, 4.275, 24.445], [8.045, 2.472, 19.789], [9.114, 9.531, 23.358], [2.746, 7.778, 23.062], [5.019, 4.354, 20.634], [1.486, 2.322, 19.896], [9.407, 0.967, 19.098], [2.826, 10.03, 15.295], [10.05, 9.098, 18.462], [5.523, 9.375, 12.287], [4.32, 6.842, 18.51], [1.138, 8.773, 14.496], [2.146, 4.893, 17.907], [0.284, 7.988, 20.563], [4.717, 3.78, 18.788], [8.996, 4.068, 18.984], [7.201, 0.476, 14.275], [2.265, 7.545, 13.864], [1.085, 1.576, 12.448], [8.992, 2.053, 12.324], [6.147, 6.314, 20.226], [8.288, 3.965, 16.72], [2.317, 7.465, 20.124], [0.288, 6.754, 18.902], [7.685, 7.471, 16.412], [3.846, 7.56, 11.348], [5.334, 8.611, 16.572], [7.62, 2.889, 13.596], [3.236, 2.34, 16.802], [9.628, 7.597, 17.037], [9.935, 6.608, 11.854], [5.34, 0.774, 16.378], [8.266, 8.436, 12.248], [3.274, 0.116, 17.14], [6.42, 9.714, 15.363], [8.158, 6.552, 13.823]]}, "structure_after_r2SCAN": {"cell_angstrom": [10.5, 10.5, 30.0], "elements": "O Si O O O O O O Si Si O O O Si O O O Si O O Si O O O Si Si O Si Si Si Si O O O O O O Si Si O Si O Si O O O O O Si Si O O O Si O O O Si O O Si O Si O O Si Si O O O O O Hf O O O Hf O O O O O O O O O Hf O Hf O O O O O O O Hf O O O O O Hf O Hf O O O Hf O Hf Hf Hf O O O Hf O Hf Hf O O O Hf Hf O Hf O Hf O O Hf O O O Hf O Hf Hf Hf O Hf O O O O O O U O U O O O O O O O U O O O O O Yb O U O O O U U Yb", "tags": "11000011000111110101000110110001100010001001010111000100100101010110100021211122221122221212212211122111121222221212111121122122212211111212211111111111111111111111111111111", "positions_angstrom": [[0.131, 4.043, 11.94], [0.746, 1.2, 9.183], [7.84, 9.416, 5.588], [8.157, 5.403, 7.377], [1.144, 0.239, 5.834], [3.814, 4.537, 5.575], [6.906, 8.766, 10.138], [6.593, 0.892, 9.693], [5.002, 1.686, 6.11], [2.759, 5.348, 6.538], [5.724, 2.92, 5.364], [5.831, 2.671, 12.636], [4.512, 9.718, 9.954], [4.181, 9.134, 11.447], [8.125, 4.681, 12.318], [6.349, 6.812, 12.002], [7.448, 3.324, 8.885], [9.421, 4.989, 11.405], [1.737, 1.59, 7.957], [1.225, 0.536, 17.612], [8.158, 5.497, 5.749], [0.932, 2.723, 5.636], [3.029, 6.828, 5.956], [9.231, 4.976, 9.79], [9.794, 8.161, 11.649], [9.995, 9.21, 8.64], [9.888, 8.558, 10.104], [10.466, 2.419, 11.755], [6.322, 9.556, 6.154], [4.019, 7.942, 6.572], [8.679, 4.283, 8.427], [5.372, 5.828, 9.874], [0.354, 8.875, 12.594], [1.177, 5.092, 6.436], [6.14, 9.698, 7.772], [0.122, 8.522, 5.592], [3.888, 5.684, 21.372], [4.744, 5.787, 8.434], [5.435, 4.437, 5.819], [9.903, 0.354, 8.69], [4.929, 6.19, 11.381], [5.652, 0.36, 5.493], [0.051, 3.935, 6.214], [4.399, 4.779, 11.963], [9.838, 3.474, 7.609], [5.173, 3.109, 10.028], [8.956, 8.503, 7.628], [1.786, 0.434, 10.184], [2.401, 0.944, 11.607], [6.176, 2.331, 9.035], [4.578, 7.365, 8.008], [5.369, 8.294, 5.74], [9.338, 4.465, 5.26], [6.797, 8.395, 11.718], [8.583, 6.984, 5.349], [2.973, 9.179, 6.481], [0.124, 2.349, 10.119], [1.333, 9.26, 6.438], [5.412, 1.902, 7.655], [3.442, 2.174, 11.609], [9.041, 8.372, 6.006], [6.716, 7.981, 14.333], [1.845, 1.586, 6.337], [10.266, 9.619, 15.73], [5.596, 4.886, 7.381], [4.738, 3.163, 11.604], [6.03, 9.907, 9.352], [3.397, 1.702, 5.927], [3.077, 10.055, 12.184], [3.217, 5.222, 8.12], [0.969, 8.95, 7.995], [6.674, 5.241, 5.12], [6.536, 7.558, 24.546], [1.19, 7.308, 16.637], [10.492, 5.82, 24.919], [7.065, 5.229, 17.967], [9.715, 0.634, 17.068], [6.986, 3.739, 20.715], [2.434, 9.316, 24.967], [5.239, 9.307, 24.916], [2.753, 4.06, 23.143], [0.033, 4.071, 22.956], [8.116, 7.345, 19.032], [4.286, 2.272, 21.302], [2.435, 5.81, 24.96], [8.009, 0.561, 23.155], [6.535, 0.559, 24.543], [7.681, 9.312, 24.972], [7.993, 5.404, 19.893], [0.04, 0.563, 22.959], [8.562, 1.952, 15.767], [10.485, 2.323, 24.91], [2.758, 0.561, 23.151], [9.545, 5.467, 16.889], [5.29, 7.553, 22.958], [8.011, 7.566, 23.162], [6.187, 7.105, 18.064], [10.302, 2.605, 17.27], [9.354, 6.162, 21.209], [5.282, 4.057, 22.95], [2.429, 2.315, 24.961], [6.906, 0.539, 20.314], [4.972, 0.481, 20.759], [4.361, 0.675, 18.849], [0.204, 0.759, 20.808], [0.041, 7.577, 22.967], [2.805, 8.751, 18.144], [8.005, 4.067, 23.15], [3.873, 5.81, 23.433], [7.676, 2.312, 24.961], [9.123, 5.816, 23.446], [1.285, 4.064, 24.539], [5.156, 2.422, 17.448], [5.288, 0.554, 22.955], [9.806, 7.213, 14.765], [5.238, 5.803, 24.911], [4.489, 7.43, 20.588], [8.144, 4.486, 14.887], [2.258, 6.563, 18.258], [1.561, 2.745, 18.133], [5.234, 2.311, 24.908], [4.071, 9.3, 21.305], [1.201, 9.453, 20.852], [1.291, 7.566, 24.549], [1.286, 0.564, 24.544], [6.018, 8.625, 19.49], [3.874, 9.311, 23.438], [7.681, 5.808, 24.97], [9.118, 2.316, 23.436], [9.332, 2.107, 21.379], [10.491, 9.324, 24.93], [3.869, 2.311, 23.432], [6.113, 3.505, 16.13], [9.143, 9.243, 21.14], [7.117, 2.203, 18.067], [7.971, 9.46, 19.39], [7.917, 9.979, 17.376], [6.531, 4.06, 24.538], [8.038, 2.268, 19.896], [9.127, 9.316, 23.45], [2.759, 7.563, 23.154], [5.024, 4.144, 20.777], [1.4, 2.003, 19.967], [9.354, 0.74, 19.191], [2.661, 9.73, 15.405], [9.974, 8.898, 18.556], [5.588, 9.314, 12.297], [4.279, 6.668, 18.612], [1.042, 8.47, 14.598], [2.052, 4.646, 18.087], [0.268, 7.74, 20.658], [4.686, 3.596, 18.932], [8.958, 3.854, 19.068], [7.204, 0.263, 14.318], [2.262, 7.307, 13.952], [1.15, 1.531, 12.46], [9.074, 1.921, 12.324], [6.115, 6.098, 20.293], [8.12, 3.722, 16.762], [2.278, 7.203, 20.232], [0.255, 6.561, 18.964], [7.647, 7.407, 16.538], [3.928, 7.5, 11.404], [5.29, 8.474, 16.726], [7.644, 2.618, 13.582], [3.145, 2.109, 17.004], [9.602, 7.396, 17.103], [9.797, 6.536, 11.861], [5.159, 0.6, 16.274], [8.3, 8.476, 12.296], [3.216, -0.127, 17.22], [6.446, 9.54, 15.504], [8.09, 6.356, 13.753]]}, "run_times": ["melt and quench of 2 cells with the learned potential PET-MAD, 64 runs (173 atoms): 2,969 to 5,810 s each on 4 vCPUs (AMD EPYC, Intel Xeon).", "r²SCAN relaxation in VASP, 127 runs (173 atoms): 1,730 to 6,597 s each on 16 vCPUs (AMD EPYC, Intel Xeon).", "HSE06 single point in VASP, 4 runs (173 atoms): 1,782 to 3,195 s each on 16 vCPUs (AMD EPYC, Intel Xeon).", "r²SCAN relaxation in VASP, with no result as it passed its time limit: 24,004 s on 16 vCPUs (Intel Xeon)."]}